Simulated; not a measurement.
{"formula": "Rb2Y2SnS6", "space_group": "C2/m", "property": "effective masses", "method": {"name": "r²SCAN+rVV10 without spin–orbit coupling or phonons, as the bare bands' conductivity masses, averaged over each edge's carriers at 300 K", "program": "The DFT code and BoltzTraP2 26.3.1", "known_error": "In our tests against HSE06 with spin–orbit coupling, r²SCAN's mean masses were 8% off for the electrons of 12 semiconductors and 13% off for the holes of nine, which were mostly too light."}, "notes": ["A carrier's mass is the harmonic mean over directions.", "The distance to the next band is the least at one k-point, among the states within 0.1 eV of the edge.", "Spin–orbit coupling on its heavy atoms can change the masses markedly.", "Coordinates of k are in the reciprocal axes of the conventional cell.", "The remaining notes are on the crystal's structure and ground state.", "The gap in r²SCAN+rVV10 is typically 20 to 30% too narrow, by our tests."], "values": {"electron_mass_mₑ": 0.74, "electron_masses_by_direction_mₑ": {"along b": 0.51, "along a": 0.51, "normal to the ab plane": 7.8}, "electron_density_of_states_mass_mₑ": 1.7, "effective_density_of_conduction_states_at_300_K_per_cm3": 5.6e+19, "conduction_bottom_at": "near k = (0.34, 1, −0.19)", "distance_to_the_next_conduction_band_eV": 1.62, "hole_mass_mₑ": 1.3, "hole_masses_by_direction_mₑ": {"along b": 0.64, "along a": 1.5, "normal to the ab plane": 29}, "hole_density_of_states_mass_mₑ": 2.8, "effective_density_of_valence_states_at_300_K_per_cm3": 1.2e+20, "valence_top_at": "Γ", "distance_to_the_next_valence_band_eV": 0.0}, "structure": {"cell": {"a": 6.804, "b": 11.72, "c": 8.138, "beta": 106.76}, "sites": [["Rb", "4g", 0, 0.1712, 0], ["Y", "4h", 0, 0.3329, 0.5], ["Sn", "2c", 0, 0, 0.5], ["S", "4i", 0.2489, 0, 0.3138], ["S", "8j", 0.2242, 0.1582, 0.6886]], "relaxed_in": "r²SCAN+rVV10", "starting_structure": "a calculated one from the Alexandria database"}, "ground_state": {"method": "r²SCAN+rVV10", "program": "dft", "energy_above_hull_meV_per_atom": 25, "magnetic_order": "none"}, "run_times": {"this_property": ["r²SCAN+rVV10 single point with band energies, 5 runs (11 atoms, 30 k-points): from 7 s (bands at 55 k-points) to 26 s (bands at 320 k-points) on 16 vCPUs (Intel Xeon), summing to 87 s.", "r²SCAN+rVV10 single point with band energies, 2 runs (11 atoms, 30 k-points): 10 s (bands at 2 k-points) and 27 s (bands at 28 k-points) on 4 vCPUs (Intel Xeon).", "BoltzTraP2, band interpolation and Boltzmann transport (11 atoms, 5 bands, 604 irreducible k-points): 32 s on 4 vCPUs (AMD EPYC).", "Together these used 28 vCPU-minutes."]}}